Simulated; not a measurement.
{"formula": "MnS2", "space_group": "Fd-3m", "property": "relaxed structure and formation energy", "method": {"name": "r²SCAN", "program": "dft", "known_error": "On magnetic metals in our tests, it missed measured formation enthalpies by 0.08 eV per atom and volumes by 2% on average. Its competing phases and elements may have used any of our builds. Put on one zero, their energies agreed within 0.13 meV per atom in nine of ten, but about one magnetic run in fifty ended in another state."}, "notes": ["A learned potential took the relaxation's first steps, and DFT finished it. No distortion of lower symmetry was looked for, except any that an order of spins or orbitals brings, so the crystal may be unstable against one.", "The hull is built from a list of measured and predicted phases of these elements, in the same method. Most of those were relaxed by a learned potential and then loosely by DFT, which in a few left the potential's cell as it was.", "In our tests the cohesive energies of 22 transition metals missed by 0.4 eV per atom on average, and a compound carries its elements' errors in proportion.", "The formation energy is relative to antiferromagnetic δ-Mn (lower in r²SCAN than its usual form) and orthorhombic S₈.", "r²SCAN can give a metal moments that are too large, or that the real one lacks, and can choose the wrong order.", "r²SCAN's large moments on Mn made several metals' volumes over 5% too large in our tests."], "caution": "Some of these results are doubtful; see the notes after them.", "values": {"formation_energy_eV_per_atom": -0.773, "energy_above_hull_meV_per_atom": 9, "cohesive_energy_eV_per_atom": 3.82, "band_gap_eV": 0.0, "states_at_fermi_level_per_eV_per_atom": 0.02, "unenhanced_sommerfeld_coefficient_mJ_per_K2_per_mol_of_atoms": 0.05, "density_g_per_cm3": 3.55, "volume_Å3_per_atom": 18.59, "magnetic_order": "ferromagnetic", "kind_of_order_is_decided_in_this_method": true, "net_moment_μB_per_formula_unit": 3.0, "dimensions_of_bonding": 3, "is_polar": false, "nearest_neighbours_Å": {"Mn–S": 2.35}, "neighbours": {"Mn": "6 S at 2.35 Å [MnS₆ octahedron, angles 87 to 93°]", "S": "3 Mn at 2.35 Å"}, "shortest_distances_of_other_pairs_Å": {"Mn–Mn": 3.4}, "lowest_mixture_of_other_formulas": [{"formula": "MnS", "space_group": "F-43m", "share_of_atoms": 0.667, "formation_energy_eV_per_atom": -1.12, "structure_is_from": "the Materials Project"}, {"formula": "S", "share_of_atoms": 0.333}], "energy_above_that_mixture_meV_per_atom": -26}, "measured": ["Measured on MnS2 (Pa-3): band gap 2.0 eV (approximate value quoted from Zhou et al.).", "Measured on MnS2 (hauerite, Pa-3): density 3.46 g/cm³ (from specific gravity).", "Measured on MnS2 (Pa-3): density 3.46 g/cm³.", "Measured on MnS2 (Pa-3): formation enthalpy -53.5 kcal/mol (298 K).", "Measured on MnS2 (Pa-3): formation enthalpy -225.71 kJ/mol (298 K).", "Measured on MnS2 (Pa-3): volume 18.76 Å³/atom (diffraction)."], "structure": {"origin_choice": 2, "cell": {"a": 9.627}, "sites": [["Mn", "16c", 0, 0, 0], ["S", "32e", 0.2435, 0.2435, 0.2435]], "relaxed_in": "r²SCAN", "before_relaxation": {"source": "a calculated one from the Materials Project", "space_group": "Fd-3m", "origin_choice": 2, "cell": {"a": 9.627}, "sites": [["Mn", "16c", 0, 0, 0], ["S", "32e", 0.2435, 0.2435, 0.2435]]}}, "notes_on_the_results": {"notes": ["The states at the Fermi level are averaged over about 0.1 eV. Its bands overlap so little that this average may be what gives it most of them, so they and the Sommerfeld coefficient are only rough.", "Through its 6 S, Mn shares edges with 6 Mn.", "The crystal lies 9 meV per atom above another structure of this formula, one built by analogy with a form of VS₂, in space group P-3m1. That structure has a formation energy of −0.782 eV per atom and 19.8 Å³ per atom, and is listed with 3 atoms in its primitive cell. On its own mesh of k-points, that structure's gap is 0.5 eV in r²SCAN (a full calculation may find another magnetic order, and a gap that differs by about 1 eV).", "The MnS in the mixture lies 45 meV per atom below its usual form, which is in space group Fm-3m (COD 9008675).", "The gap depends on the magnetic order: on the k-points of the final runs in r²SCAN, an order with opposed spins at +5.5 meV per Mn has a gap of about 0.4 eV, where the given order has none.", "Any gap is under 0.05 eV, as the valence and conduction bands touch or nearly do. They are at most 0.03 eV apart.", "Its bands, in r²SCAN, touch or overlap only slightly, and that functional can close a real gap."]}, "run_times": {"relaxation_and_ground_state": ["The learned potential PET-OMat, first guess at the structure, which DFT may not use (12 atoms): 7 s on 4 vCPUs (AMD EPYC).", "r²SCAN single point, 4 runs (12 atoms, spin-polarised): from 9 s (4×4×4 k-mesh) to 20 s (8×8×8 k-mesh) on 4 vCPUs (AMD EPYC), summing to 56 s.", "r²SCAN single point, 5 runs (spin-polarised): from 7 s (12 atoms, 6×6×6 k-mesh, light settings) to 22 s (24 atoms, 256 k-points) on 16 vCPUs (AMD EPYC), summing to 56 s.", "r²SCAN relaxation, 2 runs (spin-polarised, 5 steps): 8 s (12 atoms, 6×6×6 k-mesh) and 35 s (24 atoms, 49 k-points) on 16 vCPUs (AMD EPYC).", "r²SCAN single point with band energies, 4 runs (12 atoms, 8×8×8 k-mesh, spin-polarised): from 8 s (bands at 16 k-points) to 17 s (bands at 132 k-points) on 16 vCPUs (AMD EPYC), summing to 46 s.", "r²SCAN single point with band energies (12 atoms, 8×8×8 k-mesh, bands at 2 k-points, spin-polarised): 19 s on 4 vCPUs (AMD EPYC).", "Together these used 44 vCPU-minutes."]}}